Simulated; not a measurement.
{"formula": "Ga2O3", "crystal": "β-Ga2O3", "space_group": "C2/m", "property": "how much a point defect lowers the lattice thermal conductivity", "of": {"defect": "Nb on Ga's site", "site": "4i (0.3412, 0, 0.1853)", "charge": 1, "unpaired_electrons": 1, "guest's_distance_from_that_site_in_r²SCAN_Å": 0.05, "masses_amu": {"Nb": 92.9, "Ga": 69.7}, "1e20_per_cm3_as_percent_of_the_atoms": 0.11}, "series": ["Defects on Ga's site in β-Ga2O3, at a charge of +1, as scatterers of heat", "Nb on Ga's site in β-Ga2O3, at each charge, as a scatterer of heat", "Nb on Ga's site in different crystals, at a charge of +1, as a scatterer of heat"], "method": {"programs": "VASP 6.6.1 for the forces, phono3py 4.13 for three-phonon scattering and the Boltzmann equation, FourPhonon 1.3 for four-phonon scattering, and our own scripts for the sum over the three lowest branches, isotope scattering (by Tamura's formula), relaxations, force constants and T-matrix", "steps": ["The defect's spin and starting structure were taken from a separate search of ours in VASP, among several structures.", "It was relaxed in r²SCAN in supercells of 90 and 160 sites, and from r²SCAN's structure in HSE06 and in PBEsol in 90, each at that method's own lattice constants, in a uniform background charge, with its spin held. Its distances and stretching constants are given for the large supercell in r²SCAN, and for the small one in the other two. ", "In each of those, force constants were calculated for the guest and its first neighbours, and for any far-moved or spin-bearing atoms and their neighbours, by moves of ±0.02 Å, with symmetry used for equivalent atoms. In r²SCAN's small supercell that was done for the nearest 16 atoms, out to about the second neighbours, and every method takes the outer ones' part from there. HSE06 and PBEsol take the change from the small supercell to the large one from r²SCAN. Further out, to about 9 Å, the change in the force constants comes from the defect's strain and the pure crystal's third-order constants.", "Each phonon's rate of scattering is the T-matrix's, which holds to all orders for one defect in an endless crystal (after Mingo and others, 2010). It's averaged over the defect's orientations, multiplied by the concentration, and added to the phonon's other rates. A rate that is given for a frequency is a weighted mean over the phonons within about 12% of it, each scaled to it as the fourth power (or within about 20% and as the square, for the pure crystal's). So near a sharp resonance it can be far from the rate at that very frequency. Mass and bonds interfere, so their separate parts don't add up to the whole. A resonance here is a frequency at which one scattering channel's phase shift rises through an odd multiple of π/2, where that channel scatters as strongly as it can. It may be sharp or very broad, and is counted only if the shift goes on by at least 0.1π before it falls back. The shifts are found with the crystal's spectrum smoothed over about 0.2% of its highest frequency, so a resonance that needs a sharper feature of that spectrum, such as a flat band's edge, isn't counted. In 200 tests on coarser grids of frequencies and wavevectors, 96% gave the same result within 3%. In the others the lowest resonance moved by up to 60%, or was found on only one grid.", "The pure crystal was relaxed in each method, at 0 K and with no thermal expansion. HSE06's was relaxed in r²SCAN with the hybrid's change in the forces and stress added, as found in a supercell of 90 atoms.", "Its harmonic force constants come from moving each atom by ±0.02 Å, in r²SCAN in a supercell of 160 atoms. HSE06's and PBEsol's are those, plus the method's own difference from r²SCAN in 90 atoms. Each supercell has one k-point, away from Γ, and a cutoff of 420 eV. The dipoles' long-range part has VASP's Born charges in PBEsol, and the electronic permittivity in r²SCAN from our DFT code. It's multiplied by 1.05 in HSE06 and 0.91 in PBEsol, as fitted to their distant force constants.", "Its third- and fourth-order constants were fitted to the forces in small, randomly shaken supercells, in r²SCAN and in PBEsol. HSE06 has no fit of its own. It takes r²SCAN's, with the third order multiplied by 0.99, the ratio of the two methods' cubic forces in one shaken supercell.", "The conductivity is the lattice's alone, with three-phonon, four-phonon and natural isotope scattering, and is a mean over directions unless one is named. Relaxation times were summed over a mesh of 2,990 wavevectors, except in the three lowest branches, which our own script summed over 6,000 distinct ones that crowd towards Γ. There the three- and four-phonon rates are interpolated, with the three-phonon ones near Γ calculated on meshes two and four times as fine. For longer waves than were calculated, both are taken to fall as the square of the frequency. What the full solution of the Boltzmann equation adds to the relaxation times' result was taken from a mesh of 126 wavevectors, and the tunnelling between branches was added."], "known_error": "This method missed our pass mark against measurements at 300 K. For 11 impurities that give few free carriers, r²SCAN's added thermal resistivity is typically off by a factor of 1.6, either way, where the mark was 1.5. The worst three are off by 2.5 to 3, and the conductivity itself typically by 22%. Of 21 pairs of their samples that differ clearly, 15 are in the right order. A twelfth impurity gave no result. No oxide is in that check. It's much worse for dopants that give free carriers. For five in Si, 3C-SiC and GaN, the measured added resistivity is typically four times r²SCAN's, and can be far more, probably because the carriers' own scattering is left out. So these values aren't those of a crystal with that many free carriers. The change in the force constants is cut off beyond the nearest atoms, in every method alike. Against r²SCAN's own forces for a frozen sound wave, on ten dopants, that put the bonds' part of the scattering off by about 10% in the middle of the acoustic band, and by a typical factor of 1.5 (2.7 at worst) at the lowest frequencies tested, either way. Against published calculations of 12 defects, r²SCAN's added resistivity is within 40% for nine. For three shallow dopants it's about two to four times smaller than theirs, which we haven't explained."}, "results": {"r²SCAN": {"mean_conductivity_at_300_K_without_free_carriers_W_per_m_K": {"pure": 19.0, "1e17 per cm³": 19.0, "1e18 per cm³": 19.0, "1e19 per cm³": 18.8, "1e20 per cm³": 17.3, "1e21 per cm³": 12.1}, "defects_per_cm3_that_lower_it_by": {"a tenth": 1.2e+20, "half": "over 1e21"}, "with_1e20_defects_per_cm3": {"fall_at_300_K_percent": 8.8, "added_thermal_resistivity_at_300_K_m_K_per_kW": 5.1, "conductivity_at_300_K_with_part_of_the_scattering_W_per_m_K": {"the change of mass alone": 18.8, "the change of the bonds alone": 17.7}, "other_conductivities_W_per_m_K": {"along a, at 300 K": {"pure": 14.1, "with_defects": 13.0}, "along b, at 300 K": {"pure": 24.5, "with_defects": 22.0}, "across a and b, at 300 K": {"pure": 18.6, "with_defects": 17.1}, "at 200 K": {"pure": 32.5, "with_defects": 27.9}, "at 400 K": {"pure": 13.6, "with_defects": 12.7}, "at 600 K": {"pure": 8.71, "with_defects": 8.36}, "with boundaries that limit free paths to 20 nm, at 300 K": {"pure": 6.17, "with_defects": 5.74}, "with boundaries that limit free paths to 100 nm, at 300 K": {"pure": 10.2, "with_defects": 9.2}, "with boundaries that limit free paths to 1000 nm, at 300 K": {"pure": 15.0, "with_defects": 13.5}}, "below_which_half_of_the_heat_is_carried_by_relaxation_times_at_300_K": {"frequency_THz": {"pure": 2.3}, "free_path_nm": {"pure": 79}}, "mean_scattering_rates_of_phonons_at_300_K_per_ns": {"1 THz": {"by_the_defects": 0.11, "by_their_mass_alone": 0.0092, "by_their_bonds_alone": 0.086, "in_the_pure_crystal": 16}, "1.5 THz": {"by_the_defects": 0.68, "by_their_mass_alone": 0.052, "by_their_bonds_alone": 0.51, "in_the_pure_crystal": 36}, "2 THz": {"by_the_defects": 4.0, "by_their_mass_alone": 0.21, "by_their_bonds_alone": 2.8, "in_the_pure_crystal": 63}, "3 THz": {"by_the_defects": 54, "by_their_mass_alone": 1.4, "by_their_bonds_alone": 35, "in_the_pure_crystal": 130}, "4 THz": {"by_the_defects": 45, "by_their_mass_alone": 8.2, "by_their_bonds_alone": 42, "in_the_pure_crystal": 210}, "6 THz": {"by_the_defects": 29, "by_their_mass_alone": 6.0, "by_their_bonds_alone": 28, "in_the_pure_crystal": 320}}}, "lowest_resonance": {"frequency_THz": 3.1}, "the_guest's_neighbours": [{"to": "1 O", "distance_Å": 1.97, "stretching_constant_eV_per_Å2": 10.3}, {"to": "2 O", "distance_Å": 2.01, "stretching_constant_eV_per_Å2": 10.5}, {"to": "1 O", "distance_Å": 2.05, "stretching_constant_eV_per_Å2": 5.9}, {"to": "2 O", "distance_Å": 2.16, "stretching_constant_eV_per_Å2": 4.1}], "Ga's_neighbours_in_the_pure_crystal": [{"to": "3 O", "distance_Å": 1.95, "stretching_constant_eV_per_Å2": 6.1}, {"to": "1 O", "distance_Å": 2.01, "stretching_constant_eV_per_Å2": 3.3}, {"to": "2 O", "distance_Å": 2.08, "stretching_constant_eV_per_Å2": 1.2}], "principal_stiffnesses_against_moving_that_atom_alone_eV_per_Å2": {"Nb": [20.8, 25.8, 33.2], "Ga in the pure crystal": [13.7, 18.4, 19.8]}}, "HSE06": {"mean_conductivity_at_300_K_without_free_carriers_W_per_m_K": {"pure": 16.4, "1e17 per cm³": 16.4, "1e18 per cm³": 16.4, "1e19 per cm³": 16.3, "1e20 per cm³": 15.3, "1e21 per cm³": 11.3}, "defects_per_cm3_that_lower_it_by": {"a tenth": 1.6e+20, "half": "over 1e21"}, "with_1e20_defects_per_cm3": {"fall_at_300_K_percent": 6.8, "added_thermal_resistivity_at_300_K_m_K_per_kW": 4.4, "conductivity_at_300_K_with_part_of_the_scattering_W_per_m_K": {"the change of mass alone": 16.3, "the change of the bonds alone": 15.5}, "other_conductivities_W_per_m_K": {"along a, at 300 K": {"pure": 12.1, "with_defects": 11.4}, "along b, at 300 K": {"pure": 20.9, "with_defects": 19.2}, "across a and b, at 300 K": {"pure": 16.3, "with_defects": 15.3}, "at 200 K": {"pure": 27.7, "with_defects": 24.6}, "at 400 K": {"pure": 11.8, "with_defects": 11.2}, "at 600 K": {"pure": 7.61, "with_defects": 7.39}, "with boundaries that limit free paths to 20 nm, at 300 K": {"pure": 5.65, "with_defects": 5.32}, "with boundaries that limit free paths to 100 nm, at 300 K": {"pure": 9.04, "with_defects": 8.34}, "with boundaries that limit free paths to 1000 nm, at 300 K": {"pure": 13.1, "with_defects": 12.0}}, "below_which_half_of_the_heat_is_carried_by_relaxation_times_at_300_K": {"frequency_THz": {"pure": 2.2}, "free_path_nm": {"pure": 74}}, "mean_scattering_rates_of_phonons_at_300_K_per_ns": {"1 THz": {"by_the_defects": 0.089, "by_their_mass_alone": 0.0091, "by_their_bonds_alone": 0.073, "in_the_pure_crystal": 21}, "1.5 THz": {"by_the_defects": 0.59, "by_their_mass_alone": 0.052, "by_their_bonds_alone": 0.47, "in_the_pure_crystal": 47}, "2 THz": {"by_the_defects": 4.0, "by_their_mass_alone": 0.21, "by_their_bonds_alone": 3.3, "in_the_pure_crystal": 82}, "3 THz": {"by_the_defects": 47, "by_their_mass_alone": 1.6, "by_their_bonds_alone": 29, "in_the_pure_crystal": 160}, "4 THz": {"by_the_defects": 49, "by_their_mass_alone": 9.7, "by_their_bonds_alone": 46, "in_the_pure_crystal": 280}, "6 THz": {"by_the_defects": 27, "by_their_mass_alone": 6.3, "by_their_bonds_alone": 28, "in_the_pure_crystal": 380}}}, "lowest_resonance": {"frequency_THz": 3.2}, "the_guest's_neighbours": [{"to": "1 O", "distance_Å": 1.97, "stretching_constant_eV_per_Å2": 9.9}, {"to": "2 O", "distance_Å": 2.0, "stretching_constant_eV_per_Å2": 10.5}, {"to": "1 O", "distance_Å": 2.04, "stretching_constant_eV_per_Å2": 6.1}, {"to": "2 O", "distance_Å": 2.14, "stretching_constant_eV_per_Å2": 4.3}], "Ga's_neighbours_in_the_pure_crystal": [{"to": "2 O", "distance_Å": 1.94, "stretching_constant_eV_per_Å2": 5.8}, {"to": "1 O", "distance_Å": 1.94, "stretching_constant_eV_per_Å2": 5.4}, {"to": "1 O", "distance_Å": 2.01, "stretching_constant_eV_per_Å2": 3.1}, {"to": "2 O", "distance_Å": 2.08, "stretching_constant_eV_per_Å2": 0.8}], "principal_stiffnesses_against_moving_that_atom_alone_eV_per_Å2": {"Nb": [21.8, 26.3, 33.6], "Ga in the pure crystal": [13.3, 17.4, 19.4]}}, "PBEsol": {"mean_conductivity_at_300_K_without_free_carriers_W_per_m_K": {"pure": 17.2, "1e17 per cm³": 17.2, "1e18 per cm³": 17.2, "1e19 per cm³": 17.0, "1e20 per cm³": 15.8, "1e21 per cm³": 11.1}, "defects_per_cm3_that_lower_it_by": {"a tenth": 1.3e+20, "half": "over 1e21"}, "with_1e20_defects_per_cm3": {"fall_at_300_K_percent": 8.3, "added_thermal_resistivity_at_300_K_m_K_per_kW": 5.3, "conductivity_at_300_K_with_part_of_the_scattering_W_per_m_K": {"the change of mass alone": 17.0, "the change of the bonds alone": 16.0}, "other_conductivities_W_per_m_K": {"along a, at 300 K": {"pure": 12.5, "with_defects": 11.6}, "along b, at 300 K": {"pure": 22.4, "with_defects": 20.2}, "across a and b, at 300 K": {"pure": 16.8, "with_defects": 15.5}, "at 200 K": {"pure": 29.1, "with_defects": 25.2}, "at 400 K": {"pure": 12.3, "with_defects": 11.6}, "at 600 K": {"pure": 7.93, "with_defects": 7.64}, "with boundaries that limit free paths to 20 nm, at 300 K": {"pure": 5.83, "with_defects": 5.43}, "with boundaries that limit free paths to 100 nm, at 300 K": {"pure": 9.48, "with_defects": 8.6}, "with boundaries that limit free paths to 1000 nm, at 300 K": {"pure": 13.8, "with_defects": 12.4}}, "below_which_half_of_the_heat_is_carried_by_relaxation_times_at_300_K": {"frequency_THz": {"pure": 2.2}, "free_path_nm": {"pure": 72}}, "mean_scattering_rates_of_phonons_at_300_K_per_ns": {"1 THz": {"by_the_defects": 0.13, "by_their_mass_alone": 0.011, "by_their_bonds_alone": 0.1, "in_the_pure_crystal": 18}, "1.5 THz": {"by_the_defects": 0.81, "by_their_mass_alone": 0.061, "by_their_bonds_alone": 0.6, "in_the_pure_crystal": 40}, "2 THz": {"by_the_defects": 5.5, "by_their_mass_alone": 0.26, "by_their_bonds_alone": 3.8, "in_the_pure_crystal": 70}, "3 THz": {"by_the_defects": 54, "by_their_mass_alone": 1.9, "by_their_bonds_alone": 42, "in_the_pure_crystal": 140}, "4 THz": {"by_the_defects": 42, "by_their_mass_alone": 7.7, "by_their_bonds_alone": 38, "in_the_pure_crystal": 230}, "6 THz": {"by_the_defects": 32, "by_their_mass_alone": 4.3, "by_their_bonds_alone": 31, "in_the_pure_crystal": 350}}}, "lowest_resonance": {"frequency_THz": 3.0}, "the_guest's_neighbours": [{"to": "1 O", "distance_Å": 1.97, "stretching_constant_eV_per_Å2": 10.2}, {"to": "2 O", "distance_Å": 2.0, "stretching_constant_eV_per_Å2": 10.5}, {"to": "1 O", "distance_Å": 2.05, "stretching_constant_eV_per_Å2": 5.9}, {"to": "2 O", "distance_Å": 2.14, "stretching_constant_eV_per_Å2": 4.2}], "Ga's_neighbours_in_the_pure_crystal": [{"to": "3 O", "distance_Å": 1.95, "stretching_constant_eV_per_Å2": 5.7}, {"to": "1 O", "distance_Å": 2.02, "stretching_constant_eV_per_Å2": 3.2}, {"to": "2 O", "distance_Å": 2.08, "stretching_constant_eV_per_Å2": 1.2}], "principal_stiffnesses_against_moving_that_atom_alone_eV_per_Å2": {"Nb": [20.0, 24.6, 32.7], "Ga in the pure crystal": [12.6, 16.7, 18.4]}}}, "agreement": "At 300 K, 1e20 of these defects per cm³ lower the mean conductivity by 8.8% in r²SCAN, 6.8% in HSE06 and 8.3% in PBEsol. So the methods agree closely on the added resistivity, whose largest value is 1.19 times the smallest. Beside that of the Ga that it replaces, the guest's mean stiffness is 54% higher in r²SCAN, 63% higher in HSE06 and 62% higher in PBEsol. In every method the change of the bonds alone scatters more than that of mass. The lowest resonance is at 3.1 THz in r²SCAN, 3.2 THz in HSE06 and 3.0 THz in PBEsol.", "structure": {"host": {"cell_in_Å": {"r²SCAN": {"a": 12.276, "b": 3.047, "c": 5.822, "β": 103.8}, "HSE06": {"a": 12.285, "b": 3.042, "c": 5.807, "β": 103.736}, "PBEsol": {"a": 12.273, "b": 3.049, "c": 5.811, "β": 103.733}}, "sites_in_r²SCAN": [["Ga", "4i", 0.0907, 0.0, 0.295], ["Ga", "4i", 0.3412, 0.0, 0.1853], ["O", "4i", 0.1647, 0.0, 0.6094], ["O", "4i", 0.1733, 0.0, 0.0629], ["O", "4i", 0.4963, 0.0, 0.7561]], "starting_structure": "a measured one from the Crystallography Open Database"}, "the_guest's_place_in_r²SCAN_as_fractions_of_the_cell": [0.345, 0.0, 0.191], "nearby_atoms_in_r²SCAN_in_Å_from_the_guest_with_x_along_a_and_y_in_the_plane_of_a_and_b": [["Nb", 0.0, 0.0, 0.0], ["O", 1.95, 0.0, 0.31], ["O", -0.36, -1.6, 1.16], ["O", -0.36, 1.6, 1.16], ["O", -1.93, 0.0, -0.69], ["O", 0.14, -1.6, -1.44], ["O", 0.14, 1.6, -1.44], ["Ga", -0.02, 3.12, -0.05], ["Ga", -0.02, -3.12, -0.05], ["Ga", -1.78, -1.56, -2.16], ["Ga", -1.78, 1.56, -2.16], ["O", 1.07, 0.0, 3.15], ["Ga", 0.09, -1.55, 2.97], ["Ga", 0.09, 1.55, 2.97], ["Ga", -3.33, 0.0, 0.61], ["Ga", 2.96, -1.57, 0.61], ["Ga", 2.96, 1.57, 0.61]]}, "notes": {"on all the methods": ["These values are for this defect alone, spread at random, with no clusters or precipitates. The higher concentrations may be far more than the crystal can dissolve.", "A charged defect comes with free carriers or with other defects that balance its charge, and their own scattering is left out, as is any heat that carriers conduct. For a shallow dopant, the free carriers can scatter more than the dopant does.", "The charge's pull on the ions is included only within the supercell. In 16 tests in r²SCAN, carrying it on to 11 Å by Coulomb's law typically raised the added resistivity by about 10% (from −4 to +21%), so it's probably a little low here, unless other charges screen that pull. The rates at the lowest frequencies typically rose by half, and at most nearly threefold, while some others fell. In 56 more tests it moved the lowest resonance by over 10% in about a tenth, and at most by a factor of two.", "Scattering by the defect's spin, or by its hopping between equivalent distortions, is left out.", "Spin–orbit coupling is left out.", "In r²SCAN, the added resistivity at 1e20 per cm³ changes by 3.1% without the finest mesh of wavevectors, by relaxation times, and by 7.4% if the second neighbours' own force constants come from the strain alone.", "One of the pure crystal's shear moduli can be found from its long waves in two ways, which elasticity requires to agree. As speeds of sound, they differ by 8% in r²SCAN, probably from errors in the supercell's most distant force constants. ", "The pure crystal's own force constants and scattering rates were calculated once beforehand, in 1,291 core-hours, which the runs below leave out.", "VASP prints its BRMIX warning once in a charged cell's first, rough run, since that starts from neutral atoms' density. That one is harmless."]}, "run_times": ["r²SCAN relaxation in VASP, 3 runs (90 to 160 atoms): 610 to 2,547 s each on 32 vCPUs (AMD EPYC).", "r²SCAN force constants in VASP, 10 runs (90 to 160 atoms): 2,058 to 7,428 s each on 32 vCPUs (AMD EPYC, Intel Xeon).", "the change in the force constants, and the supercell's stability, 4 runs: 1 to 2 s each on 4 vCPUs (AMD EPYC, Intel Xeon).", "the T-matrix, and the Boltzmann equation in phono3py, 3 runs: 126 to 188 s each on 16 vCPUs (AMD EPYC, Intel Xeon).", "the scattering's phase shifts, for any resonances, 3 runs: 54 to 85 s each on 16 vCPUs (AMD EPYC, Intel Xeon).", "HSE06 relaxation in VASP (90 atoms): 4,382 s on 32 vCPUs (AMD EPYC).", "HSE06 single point, with the orbitals' phases, in VASP (90 atoms): 1,328 s on 32 vCPUs (AMD EPYC).", "HSE06 force constants in VASP, 5 runs (90 atoms): 4,670 to 9,044 s each on 32 vCPUs (AMD EPYC).", "PBEsol relaxation in VASP (90 atoms): 746 s on 16 vCPUs (AMD EPYC).", "PBEsol force constants in VASP, 2 runs (90 atoms): 2,254 to 3,143 s each on 16 vCPUs (AMD EPYC)."]}